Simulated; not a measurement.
{"formula": "BaCd2P2", "space_group": "P-3m1", "property": "large polarons", "method": {"name": "r²SCAN+rVV10, by Fröhlich's model and Feynman's solution of it, from the band masses, the Born charges and the vibrations at Γ, with the response to a field in r²SCAN", "program": "dft", "known_error": "In our tests on six simple semiconductors and halides, the electrons' coupling lay within 20% of the value that follows from measurements in five (listed by Devreese, arXiv:cond-mat/0004497) and was half of it in CuCl (whose measured phonon we took from memory), and holes, edges of d or f bands and compounds of Pb, Bi or Po weren't tested."}, "notes": ["Masses are in electron masses, at the polar phonons' energy from each band edge, and α is the Fröhlich coupling. The model leaves out short-range forces, which can trap a carrier whatever its α.", "The remaining notes are on the crystal's structure and ground state.", "The gap in r²SCAN+rVV10 is typically 20 to 30% too narrow, by our tests."], "caution": "Some of these results are doubtful; see the notes after them.", "values": {"electron_frohlich_coupling": 0.47, "electron_polaron_binding_meV": 15, "electron_polaron_mass_m_e": 0.2, "hole_frohlich_coupling": 0.574, "hole_polaron_binding_meV": 19, "hole_polaron_mass_m_e": 0.4, "mean_longitudinal_polar_phonon_meV": 33}, "structure": {"cell": {"a": 4.401, "c": 7.554}, "sites": [["Ba", "1a", 0, 0, 0], ["Cd", "2d", "1/3", "2/3", 0.3696], ["P", "2d", "1/3", "2/3", 0.7335]], "relaxed_in": "r²SCAN+rVV10", "starting_structure": "a calculated one from the Materials Project"}, "ground_state": {"method": "r²SCAN+rVV10", "program": "dft", "energy_above_hull_meV_per_atom": 0, "magnetic_order": "none"}, "notes_on_the_results": {"notes": ["ε∞ is 10.14 and ε₀ is 19.0, and 1/ε∞ − 1/ε₀, as a mean over directions, is 0.0458. The longitudinal polar modes that screen most lie between 27 and 35 meV.", "Electrons, at A: the conductivity mass is 0.18, and α uses ⟨√m⟩² = 0.22. Summed over the polar modes, α is 0.47, and with a mean phonon of 32 meV the length √(ħ/2mω) is 23.0 Å. The polaron is bound by 15.3 meV, and its mass is 0.20. With the band's anisotropy, the coupling is taken to add to the polaron's mass as α = 0.60 would in a round band. By direction and band, the masses run from about 0.12 to 1.6 or more, so one mass stands for them only roughly. Another valley at Γ, 0.10 eV further from the gap, is left out.", "Holes, at Γ: the conductivity mass is 0.36, and α uses ⟨√m⟩² = 0.36, over 2 bands. Summed over the polar modes, α is 0.57, and with a mean phonon of 32 meV the length √(ħ/2mω) is 18.1 Å. The polaron is bound by 18.8 meV, and its mass is 0.40. By direction and band, the masses run from about 0.091 to 1.2 or more, so one mass stands for them only roughly.", "With so narrow a calculated gap, ε∞ and a light band's mass can be far off, and the polarons' values with them."]}, "run_times": {"this_property": ["r²SCAN+rVV10 finite-difference Γ-point phonons with their ground state (5 atoms, 196 k-points): 13 s on 16 vCPUs (AMD EPYC).", "r²SCAN DFPT permittivity and Born charges with their ground state (5 atoms, 196 k-points, 1,568-point k-mesh for the density and further k-points of its own for the field's response): 1.8 min on 4 vCPUs (AMD EPYC).", "r²SCAN+rVV10 single point with band energies, 5 runs (5 atoms, 75 k-points): from 6 s (bands at 12 k-points) to 11 s (bands at 56 k-points) on 4 vCPUs (AMD EPYC), summing to 36 s.", "Together these used 13 vCPU-minutes."]}}